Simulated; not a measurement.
{"material": "amorphous SiO₂/largely crystalline HfO₂ with an oxide layer of 75% Tb and 25% Ca", "family": "dipole layers between amorphous silica and largely crystalline hafnia", "design": {"dopant": "Tb", "codopant": "Ca", "share": 25}, "added_cations_1e14_per_cm2": {"Ca": 1.81, "Tb": 5.44}, "method": "Learned potentials made this structure. NEP89 quenched the two films, and PET-MAD relaxed them, and then, with every mass set to 25 u, melted the middle of the stack at 5000 K, held it at 3200 K for 4.5 ps, cooled it to 1400 K in 9 ps and then to 100 K, and relaxed it. r²SCAN in our DFT code at 500 eV (PAW, Γ point, dipole correction) then relaxed it for up to 12 steps, towards 0.12 eV/Å. Atoms tagged 0 stayed where the potentials put them, and those tagged 2 moved as one body. The undoped stacks' and crystalline oxides' values were calculated beforehand in our DFT code, with the same PAW files. A threshold shift is the vacuum step of a blank, which is the same stack with a layer of HfO₂, less this stack's. The learned potential is poor for open 4f shells, so it melted Y in place of Tb, and only the DFT relaxation tells the two apart. There Tb is trivalent, with its 4f electrons held in the core, so their levels are left out of the gap.", "check_against_measurements": "This method missed its check: for six elements, differences between mean shifts were 0.32 V off, where 0.25 was allowed and predicting no change gives 0.44. That supports a large change's direction, and not its size. The other quantities are unchecked. No measured shift was compared for Ca. No measured shift was compared for Tb.", "limits": "There is no silicon channel, gate metal or fixed charge, and the layer was put at the interface by hand. The potentials have no explicit long-range electrostatics. PET-MAD's energies favour large dipoles more than r²SCAN's do, so it probably exaggerates differences between layers. The slab's free faces can set its gap. The melt's height is fixed by an assumed volume for each oxide, which the added thickness mostly repeats.", "note": "This is one small glass. Its step scatters from glass to glass by 0.6 to 1.2 V, depending on the layer, so only the mean of many is a prediction. A state's shares are as our DFT code divides it among the atoms, and another division would give other shares.", "caution": "Some of these results are doubtful; see the notes after them.", "zero_of_the_shifts": "The blank only adds HfO₂ to HfO₂, which should shift nothing, yet its vacuum step lies 0.26 ± 0.05 V from that of the stack with no layer, for an unknown cause. So the zero of these shifts is unsure by about that much, and those from the blank were mostly more negative than the measured ones.", "threshold_shift_of_all_cells_V": {"mean": -0.544, "standard_error": 0.074, "cells": 127, "mean_from_the_stack_with_no_layer": -0.282}, "r2SCAN": {"vacuum_step_hafnia_less_silica_eV": -0.917, "slab_gap_eV": 4.205, "highest_filled_state_shares": {"O": 0.95, "Si": 0.01, "Hf": 0.04, "Tb": 0.01, "Ca": 0.0}, "lowest_empty_state_shares": {"O": 0.39, "Si": 0.0, "Hf": 0.61, "Tb": 0.0, "Ca": 0.0}, "threshold_shift_V": -0.675, "largest_force_left_eV_per_angstrom": 0.066, "dopants": {"Ca": {"effective_coordination_number": 4.8, "oxygen_bond_angstrom": 2.399, "share_of_its_oxygens_on_Si": 0.73, "share_of_its_oxygens_on_Hf": 0.27}, "Tb": {"effective_coordination_number": 5.14, "oxygen_bond_angstrom": 2.272, "share_of_its_oxygens_on_Si": 0.52, "share_of_its_oxygens_on_Hf": 0.52}}, "Si_O_Si_bridges": 41, "oxygens_on_one_Si": 14, "O_O_bonds": 0}, "structure_from_the_learned_potentials": {"cell_angstrom": [10.5, 10.5, 29.0], "elements": "O O O Si O Si O Si O O O Si Si O Si O Si O O Si O O O Si Si O O O Si Si O Si O Si O Si O Si O Si O O Si O Si O O O O Si O O O O O O O O O O Si O Si O Si O O O O O Si O O O O O Hf O Hf Hf Hf Hf O O O O Hf O O Hf O O Hf O O Hf O O Hf O O O Hf O O O O Hf O Hf Hf O O O Hf O Hf O Hf O Hf O O Hf O O O O O O O O O O Hf Hf O Hf O Hf O O Hf O O O Tb Ca Tb Tb Tb O O Tb Ca O O O O Tb O O O", "tags": "0001011001011100000101101101110001101010100110110100101011000011010100011111211122112121222222122211211121212212221112121112222121121121221221121111111111111111111", "positions_angstrom": [[5.747, 2.725, 7.7], [1.735, 3.892, 5.731], [0.318, 4.396, 7.878], [6.493, 2.69, 9.088], [6.294, 5.914, 7.56], [6.078, 7.62, 14.107], [9.304, 1.807, 12.614], [0.259, 4.372, 6.25], [9.318, 0.576, 5.47], [8.018, 5.339, 12.186], [5.131, 6.697, 5.464], [9.577, 8.751, 10.998], [0.688, 4.892, 9.415], [1.324, 1.179, 12.026], [8.843, 1.992, 6.13], [10.344, 5.91, 5.847], [7.461, 5.685, 8.662], [9.013, 8.357, 6.11], [1.593, 8.544, 7.834], [6.955, 10.215, 10.255], [6.5, 4.325, 5.509], [5.776, 9.234, 9.67], [9.755, 9.882, 12.173], [5.953, 2.95, 6.111], [1.637, 7.968, 9.342], [6.31, 7.507, 12.448], [3.918, 0.04, 8.696], [9.767, 5.144, 10.316], [9.612, 5.745, 11.855], [4.309, 8.989, 9.032], [9.634, 3.344, 5.64], [9.035, 6.769, 6.312], [1.346, 0.962, 8.502], [5.321, 3.518, 11.948], [7.132, 1.191, 9.372], [6.416, 5.857, 5.931], [0.441, 8.71, 10.142], [2.049, 9.017, 6.351], [6.78, 0.171, 11.762], [10.226, 0.905, 8.533], [7.048, 6.438, 10.042], [4.352, 7.884, 7.803], [3.193, 3.701, 6.459], [1.39, 6.375, 9.333], [6.664, 6.178, 11.609], [0.735, 9.336, 5.494], [3.101, 8.374, 9.962], [5.442, 5.158, 11.793], [9.304, 1.963, 7.699], [8.438, 1.247, 16.361], [8.743, 6.346, 7.884], [9.842, 10.011, 7.806], [0.049, 4.976, 12.888], [4.4, 3.028, 5.546], [8.289, 9.229, 10.132], [3.531, 5.275, 6.94], [3.897, 3.142, 12.473], [1.481, 3.869, 10.316], [7.236, 1.981, 5.795], [2.794, 10.474, 6.459], [9.833, 9.723, 6.206], [7.792, 6.409, 5.356], [10.312, 0.888, 11.731], [7.363, 1.774, 15.278], [3.943, 6.858, 6.567], [9.856, 1.135, 10.127], [7.516, 4.09, 8.979], [9.5, 7.358, 11.815], [2.828, 7.73, 5.753], [3.059, 2.506, 7.582], [2.815, 0.906, 7.811], [5.649, 2.995, 10.405], [3.789, 7.893, 17.768], [7.81, 8.108, 17.829], [7.414, 2.779, 17.957], [2.229, 8.164, 19.931], [0.515, 5.714, 23.213], [6.908, 6.344, 14.684], [9.01, 4.205, 18.066], [0.64, 1.613, 19.445], [2.266, 8.379, 22.109], [7.514, 5.715, 23.213], [8.974, 5.008, 16.084], [4.528, 7.63, 14.628], [7.515, 6.967, 21.63], [9.548, 2.359, 16.809], [9.264, 8.378, 22.112], [5.789, 2.818, 19.993], [7.512, 4.243, 21.826], [5.761, 3.128, 22.115], [0.513, 9.494, 21.826], [9.263, 4.567, 23.641], [7.516, 0.463, 23.219], [7.512, 1.717, 21.638], [7.828, 0.27, 17.596], [0.514, 0.462, 23.22], [5.769, 9.816, 23.641], [2.264, 4.565, 23.643], [2.467, 4.193, 18.235], [2.274, 2.927, 20.028], [7.517, 9.496, 21.822], [5.753, 7.851, 19.799], [7.616, 6.874, 19.491], [5.627, 4.121, 16.041], [5.759, 1.759, 23.592], [9.246, 8.149, 20.005], [2.262, 7.007, 23.581], [0.47, 6.615, 19.465], [5.764, 7.01, 23.583], [4.013, 5.715, 23.211], [5.696, 3.89, 17.924], [4.011, 4.242, 21.823], [9.262, 9.814, 23.644], [9.266, 1.757, 23.592], [2.248, 9.43, 18.2], [9.355, 2.91, 19.797], [3.852, 6.872, 19.535], [2.261, 1.755, 23.594], [9.389, 9.43, 18.408], [5.761, 4.569, 23.637], [4.053, 1.423, 19.498], [2.194, 5.636, 19.708], [5.921, 0.278, 19.555], [2.262, 3.125, 22.118], [0.514, 6.966, 21.628], [4.014, 6.968, 21.628], [2.266, 9.813, 23.639], [9.224, 5.625, 19.658], [9.266, 7.008, 23.585], [3.96, 0.02, 17.959], [2.624, 5.472, 16.598], [0.514, 1.715, 21.636], [0.384, 8.006, 17.998], [7.189, 5.332, 18.315], [9.262, 3.127, 22.117], [2.846, 7.408, 15.755], [4.011, 1.716, 21.636], [5.767, 8.379, 22.109], [0.442, 4.971, 17.968], [4.016, 0.462, 23.219], [4.019, 9.495, 21.825], [9.27, 0.357, 19.786], [7.529, 1.522, 19.54], [0.514, 4.242, 21.826], [4.421, 5.197, 18.746], [0.502, 0.099, 17.923], [7.199, 4.114, 14.752], [8.587, 7.324, 15.716], [0.902, 1.276, 15.921], [1.789, 3.237, 12.421], [7.805, 0.314, 13.622], [6.954, 8.918, 14.621], [4.008, 2.744, 17.988], [0.68, 4.917, 15.447], [8.321, 3.125, 11.221], [1.186, 6.913, 14.882], [1.395, 2.497, 17.724], [6.615, 3.06, 12.822], [2.25, 0.376, 19.755], [5.76, 9.352, 17.943], [1.308, 2.983, 14.66], [2.188, 9.301, 16.167], [9.375, 0.172, 15.498]]}, "structure_after_r2SCAN": {"cell_angstrom": [10.5, 10.5, 29.0], "elements": "O O O Si O Si O Si O O O Si Si O Si O Si O O Si O O O Si Si O O O Si Si O Si O Si O Si O Si O Si O O Si O Si O O O O Si O O O O O O O O O O Si O Si O Si O O O O O Si O O O O O Hf O Hf Hf Hf Hf O O O O Hf O O Hf O O Hf O O Hf O O Hf O O O Hf O O O O Hf O Hf Hf O O O Hf O Hf O Hf O Hf O O Hf O O O O O O O O O O Hf Hf O Hf O Hf O O Hf O O O Tb Ca Tb Tb Tb O O Tb Ca O O O O Tb O O O", "tags": "0001011001011100000101101101110001101010100110110100101011000011010100011111211122112121222222122211211121212212221112121112222121121121221221121111111111111111111", "positions_angstrom": [[5.747, 2.725, 7.7], [1.735, 3.892, 5.731], [0.318, 4.396, 7.878], [6.48, 2.706, 9.094], [6.294, 5.914, 7.56], [6.335, 7.89, 13.992], [9.554, 1.976, 12.519], [0.259, 4.372, 6.25], [9.318, 0.576, 5.47], [8.158, 5.397, 12.163], [5.131, 6.697, 5.464], [9.613, 8.845, 10.973], [0.747, 4.937, 9.37], [1.505, 1.136, 11.906], [8.843, 1.992, 6.13], [10.344, 5.91, 5.847], [7.461, 5.685, 8.662], [9.013, 8.357, 6.11], [1.593, 8.544, 7.834], [6.964, 10.241, 10.224], [6.5, 4.325, 5.509], [5.82, 9.246, 9.601], [9.803, 9.984, 12.137], [5.953, 2.95, 6.111], [1.67, 8.008, 9.348], [6.471, 7.63, 12.328], [3.918, 0.04, 8.696], [9.841, 5.204, 10.276], [9.733, 5.846, 11.805], [4.333, 8.997, 9.021], [9.634, 3.344, 5.64], [9.035, 6.769, 6.312], [1.346, 0.962, 8.502], [5.522, 3.486, 11.947], [7.148, 1.227, 9.361], [6.416, 5.857, 5.931], [0.484, 8.78, 10.13], [2.049, 9.017, 6.351], [6.742, 0.198, 11.71], [10.226, 0.905, 8.533], [7.083, 6.441, 10.033], [4.352, 7.884, 7.803], [3.193, 3.701, 6.459], [1.435, 6.416, 9.318], [6.778, 6.228, 11.617], [0.735, 9.336, 5.494], [3.133, 8.394, 9.968], [5.629, 5.149, 11.922], [9.304, 1.963, 7.699], [8.85, 1.597, 16.135], [8.743, 6.346, 7.884], [9.842, 10.011, 7.806], [0.237, 5.15, 12.805], [4.4, 3.028, 5.546], [8.329, 9.299, 10.099], [3.531, 5.275, 6.94], [4.14, 3.068, 12.551], [1.564, 3.889, 10.206], [7.236, 1.981, 5.795], [2.794, 10.474, 6.459], [9.833, 9.723, 6.206], [7.792, 6.409, 5.356], [10.467, 0.939, 11.687], [7.768, 2.176, 15.096], [3.943, 6.858, 6.567], [9.899, 1.183, 10.111], [7.516, 4.09, 8.979], [9.542, 7.449, 11.776], [2.828, 7.73, 5.753], [3.059, 2.506, 7.582], [2.815, 0.906, 7.811], [5.576, 3.065, 10.346], [4.114, 8.247, 17.39], [8.285, 8.438, 17.448], [7.833, 3.13, 17.621], [2.666, 8.549, 19.586], [0.948, 6.116, 22.842], [7.304, 6.716, 14.556], [9.408, 4.561, 17.791], [1.058, 2.006, 19.075], [2.699, 8.781, 21.737], [7.946, 6.117, 22.842], [9.338, 5.277, 15.799], [4.765, 7.853, 14.42], [7.948, 7.369, 21.258], [10.006, 2.632, 16.61], [9.697, 8.78, 21.74], [6.208, 3.196, 19.63], [7.945, 4.645, 21.454], [6.194, 3.53, 21.744], [0.946, 9.896, 21.454], [9.695, 4.969, 23.269], [7.948, 0.865, 22.848], [7.945, 2.119, 21.266], [8.185, 0.614, 17.328], [0.947, 0.864, 22.848], [6.201, 10.218, 23.27], [2.697, 4.967, 23.272], [2.894, 4.542, 17.88], [2.682, 3.325, 19.659], [7.95, 9.898, 21.451], [6.174, 8.229, 19.38], [8.042, 7.257, 19.123], [6.004, 4.463, 15.691], [6.192, 2.161, 23.22], [9.68, 8.534, 19.639], [2.695, 7.409, 23.21], [0.897, 6.98, 19.116], [6.197, 7.412, 23.212], [4.446, 6.117, 22.84], [6.108, 4.256, 17.573], [4.443, 4.644, 21.452], [9.695, 10.216, 23.272], [9.698, 2.159, 23.22], [2.685, 9.822, 17.892], [9.777, 3.289, 19.478], [4.27, 7.242, 19.166], [2.694, 2.157, 23.223], [9.808, 9.795, 18.052], [6.194, 4.971, 23.266], [4.488, 1.788, 19.141], [2.623, 6.02, 19.336], [6.317, 0.634, 19.203], [2.695, 3.527, 21.747], [0.946, 7.368, 21.257], [4.447, 7.37, 21.257], [2.699, 10.215, 23.267], [9.646, 6.015, 19.317], [9.699, 7.41, 23.214], [4.38, 0.387, 17.596], [2.962, 5.815, 16.213], [0.946, 2.117, 21.265], [0.831, 8.354, 17.638], [7.585, 5.673, 18.035], [9.695, 3.529, 21.746], [3.04, 7.77, 15.473], [4.444, 2.118, 21.265], [6.2, 8.781, 21.738], [0.846, 5.291, 17.648], [4.449, 0.864, 22.848], [4.451, 9.897, 21.454], [9.679, 0.732, 19.432], [7.928, 1.868, 19.201], [0.947, 4.644, 21.455], [4.817, 5.581, 18.328], [0.934, 0.444, 17.644], [7.63, 4.445, 14.465], [9.164, 7.681, 15.34], [1.326, 1.442, 15.612], [2.048, 3.216, 12.264], [7.859, 0.671, 13.477], [7.085, 9.274, 14.475], [4.442, 3.098, 17.637], [1.009, 5.152, 15.183], [8.595, 3.193, 11.012], [1.277, 7.287, 14.716], [1.868, 2.826, 17.343], [6.911, 2.984, 12.631], [2.683, 0.768, 19.419], [6.184, 9.7, 17.522], [1.599, 3.187, 14.378], [2.512, 9.741, 15.832], [9.706, 0.438, 15.295]]}, "notes_on_the_results": {"known_limit": "Where our DFT code holds a lanthanide's 4f shell in the core, it uses pslibrary's PAW files with an added f projector. That projector was set by agreement with VASP, so a repeat in VASP isn't wholly independent. "}, "run_times": ["melt and quench of 2 cells with the learned potential PET-MAD, 64 runs (163 atoms): 2,043 to 5,479 s each on 4 vCPUs (AMD EPYC, Intel Xeon).", "r²SCAN relaxation in our DFT code, 127 runs (163 atoms): 131 to 1,026 s each on 16 vCPUs (AMD EPYC, Intel Xeon).", "HSE06 single point in our DFT code, 4 runs (163 atoms): 568 to 912 s each on 16 vCPUs (AMD EPYC, Intel Xeon)."]}